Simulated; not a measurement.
{"formula": "LiTl3O2", "space_group": "C2/m", "property": "Bader charges", "method": {"name": "r²SCAN+rVV10, with Bader's analysis of the density", "program": "our DFT code", "known_error": "In our tests on over 100 crystals, our DFT code's and VASP's mean charges of an element differed by 0.01 e in the median, and by about 0.3 e at most, in perchlorates, where our DFT code's match a calculation with all the electrons."}, "notes": ["A Bader charge is not an oxidation state: in a salt it's usually smaller, and in an alloy it also counts how the atoms share the space.", "Our own script averages the atoms' charges, and gives any maximum of the density on a bond between two like atoms of a non-metal or metalloid to those atoms.", "The values leave out spin–orbit coupling."], "caution": "The crystal's structure or ground state is in some doubt; see the notes after the results.", "structure": {"cell": {"a": 16.667, "b": 3.331, "c": 8.884, "beta": 109.25}, "sites": [["Li", "4i", 0.0426, 0, 0.1295], ["Tl", "4i", 0.1525, 0, 0.466], ["Tl", "4i", 0.3132, 0, 0.8913], ["Tl", "4i", 0.4367, 0, 0.2651], ["O", "4i", 0.0823, 0, 0.9456], ["O", "4i", 0.4166, 0, 0.7393]], "relaxed_in": "r²SCAN+rVV10", "starting_structure": "a calculated one from the Alexandria database"}, "values": {"mean_charges_e": {"Li": 0.88, "Tl": 0.56, "O": -1.29}, "mean_basin_volumes_Å3": {"Li": 2.9, "Tl": 28.1, "O": 14.7}}, "ground_state": {"method": "r²SCAN+rVV10", "program": "our DFT code", "energy_above_hull_meV_per_atom": 22, "magnetic_order": "none"}, "notes_on_the_results": {"notes": ["The remaining notes are on the crystal's structure and ground state.", "At its size, the gap in r²SCAN+rVV10 is typically 20 to 40% too narrow, by our tests, and can be under half the real one."]}, "run_times": {"this_property": ["Our DFT code, r²SCAN+rVV10 single point with Bader charges (12 atoms, 192 k-points): 14 s on 16 vCPUs (Intel Xeon)."]}}